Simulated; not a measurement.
{"formula": "SrMn6As4", "space_group": "P-6m2", "property": "relaxed structure and formation energy", "method": {"name": "r²SCAN", "program": "dft", "known_error": "On magnetic metals in our tests, it missed measured formation enthalpies by 0.08 eV per atom and volumes by 2% on average. Its competing phases and elements may have used any of our builds. Put on one zero, their energies agreed within 0.13 meV per atom in nine of ten, but about one magnetic run in fifty ended in another state."}, "notes": ["A learned potential took the relaxation's first steps, and DFT finished it. No distortion of lower symmetry was looked for, except any that an order of spins or orbitals brings, so the crystal may be unstable against one.", "The hull is built from a list of measured and predicted phases of these elements, in the same method. Most of those were relaxed by a learned potential and then loosely by DFT, which in a few left the potential's cell as it was.", "In our tests the cohesive energies of 22 transition metals missed by 0.4 eV per atom on average, and a compound carries its elements' errors in proportion.", "The states at the Fermi level are averaged over about 0.1 eV.", "A label such as Mn1 counts that element's sites, in the structure's order.", "Our list of phases has no other structure of this formula, so none was compared.", "A non-collinear magnetic order, of which none was calculated, may be lower.", "r²SCAN can give a metal moments that are too large, or that the real one lacks, and can choose the wrong order.", "r²SCAN's large moments on Mn made several metals' volumes over 5% too large in our tests."], "structure": {"cell": {"a": 7.546, "c": 3.987}, "sites": [["Sr", "1a", 0, 0, 0], ["Mn", "3j", 0.5418, 0.4582, 0], ["Mn", "3k", 0.2051, 0.7949, 0.5], ["As", "1c", "1/3", "2/3", 0], ["As", "3k", 0.819, 0.181, 0.5]], "relaxed_in": "r²SCAN", "before_relaxation": {"source": "a calculated one from the Alexandria database", "space_group": "P-6m2", "cell": {"a": 7.242, "c": 3.729}, "sites": [["Sr", "1a", 0, 0, 0], ["Mn", "3j", 0.5342, 0.4658, 0], ["Mn", "3k", 0.2083, 0.7917, 0.5], ["As", "1c", "1/3", "2/3", 0], ["As", "3k", 0.8126, 0.1874, 0.5]]}}, "values": {"formation_energy_eV_per_atom": -0.501, "energy_above_hull_meV_per_atom": 120, "cohesive_energy_eV_per_atom": 3.47, "band_gap_eV": 0.0, "states_at_fermi_level_per_eV_per_atom": 0.1, "unenhanced_sommerfeld_coefficient_mJ_per_K2_per_mol_of_atoms": 0.24, "density_g_per_cm3": 6.05, "volume_Å3_per_atom": 17.88, "magnetic_order": "ferrimagnetic", "kind_of_order_is_decided_in_this_method": true, "net_moment_μB_per_formula_unit": 0.0, "dimensions_of_bonding": 3, "is_polar": false, "nearest_neighbours_Å": {"Mn–As": 2.54, "Sr–As": 3.09}, "neighbours": {"Sr": "6 As at 3.09 Å [SrAs₆ trigonal prism]", "Mn1": "5 As (4 at 2.71 and 1 at 2.72 Å) and 6 Mn (2 at 2.83 and 4 at 3.10 Å)", "Mn2": "4 As (2 at 2.54 and 2 at 2.60 Å) and 6 Mn (2 at 2.90 and 4 at 3.10 Å) [MnAs₄ tetrahedron, angles 100 to 112°]", "As1": "9 Mn (6 at 2.60 and 3 at 2.72 Å)", "As2": "6 Mn (2 at 2.54 and 4 at 2.71 Å) and 2 Sr at 3.09 Å"}, "shortest_distances_of_other_pairs_Å": {"Sr–Mn": 3.34, "Sr–Sr": 3.99}, "lowest_mixture_of_other_formulas": [{"formula": "Mn2As", "space_group": "P4/nmm", "share_of_atoms": 0.545, "formation_energy_eV_per_atom": -0.364, "structure_is_from": "the Materials Project"}, {"formula": "SrMn2As2", "space_group": "P-3m1", "share_of_atoms": 0.455, "formation_energy_eV_per_atom": -0.929, "structure_is_from": "the Materials Project"}], "energy_above_that_mixture_meV_per_atom": 120}, "notes_on_the_results": {"notes": ["Through its 6 As, Sr shares faces with 2 Sr, edges with 12 Mn, and corners with 12 Mn. Through its 5 As, Mn1 shares edges with 2 Sr and 8 Mn, and corners with 4 Sr and 12 Mn (Mn–As–Mn 120 to 131°). Through its 4 As, Mn2 shares edges with 2 Sr and 6 Mn, and corners with 14 Mn (Mn–As–Mn 100 to 142°).", "The formation energy is relative to fcc Sr (ferromagnetic in r²SCAN, unlike the real metal; the moments lower that metal by about 8 meV per Sr atom), antiferromagnetic δ-Mn (lower in r²SCAN than its usual form) and black As (not its usual form).", "It has no gap, as the valence and conduction bands overlap, by at least 0.26 eV."]}, "run_times": {"relaxation_and_ground_state": ["The learned potential PET-OMat, first guess at the structure, which DFT may not use (11 atoms): 9 s on 4 vCPUs (AMD EPYC).", "r²SCAN single point, 4 runs (11 atoms, spin-polarised): from 20 s (270 k-points, light settings) to 25 s (360 k-points, light settings) on 4 vCPUs, summing to 93 s.", "r²SCAN single point, 18 runs (spin-polarised): from 8 s (11 atoms, 270 k-points, light settings) to 2.3 min (22 atoms, 312 k-points) on 16 vCPUs, summing to 9.3 min.", "r²SCAN relaxation, 3 runs (spin-polarised): from 29 s (11 atoms, 250 k-points, 6 steps) to 39 s (22 atoms, 120 k-points, 5 steps) on 16 vCPUs, summing to 98 s.", "r²SCAN single point with band energies, 6 runs (11 atoms, 624 k-points, spin-polarised): from 12 s (bands at 17 k-points) to 65 s (bands at 346 k-points) on 16 vCPUs (AMD EPYC), summing to 2.4 min.", "Together these used 3.7 vCPU-hours."]}}